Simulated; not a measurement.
{"title": "SiH₃CH₃(g) → SiH₃* + CH₃*, at neighbouring atoms of two dimers in one row (bare Ge and bare Sn) on otherwise H-covered Ge(001)-2×1", "sort": "dissociative adsorption", "process": "epitaxy on Ge from the vapour, or its doping, pretreatment or contamination", "equation": "SiH₃CH₃(g) → SiH₃* + CH₃*", "surface": "H-covered Ge(001)-2×1: rows of dimers, eight to a cell. Each dangling bond bears H, except at the reacting site. The site is neighbouring atoms of two dimers in one row (Ge and Sn), which are bare. What it costs to uncover a site isn't counted. In the equation, * marks a group on the surface.", "molecules": ["methylsilane"], "series": [{"series": "dissociative adsorption, as the reaction changes (crystal: Ge; face: (001)-2×1; cover of the other sites: H; at neighbouring atoms of two dimers in one row (bare Ge and bare Sn))", "what_changes": "the reaction", "here": "SiH₃CH₃(g) → SiH₃* + CH₃*"}, {"series": "dissociative adsorption, as the site changes (reaction: SiH₃CH₃(g) → SiH₃* + CH₃*; crystal: Ge; face: (001)-2×1; cover of the other sites: H; site's atoms: Ge and Sn)", "what_changes": "the site", "here": "at neighbouring atoms of two dimers in one row (bare Ge and bare Sn)"}], "method": {"slab": "The slab has 7 atomic layers, and was built at the bulk's r²SCAN+rVV10 lattice constants. Its lowest two layers are held, as is the underside's ending of H. The top's reconstruction and cover were chosen, and weren't tested against others. For this record DFT relaxed all but the 64 held atoms of the slab's 158 (SnGe₁₁₁H₄₆), in a periodic cell of 16.00 by 16.00 Å at 90° (2.56 nm²) that is 27.5 Å high.", "dft": "Plane-wave PAW DFT in our DFT code, with a cutoff of 510 eV (around which the plane waves fade out), the single k-point (0.25, 0.25), Gaussian smearing of 0.02 eV and a dipole correction. Each gas is one molecule in a box, at the same cutoff. Structures were converged on r²SCAN+rVV10's own forces, to 0.03 eV/Å unless a doubt says otherwise, by our optimiser, in which a learned potential only chooses the next point. Each energy is then a single point with a search for lower electronic states, magnetic ones included. The values in HSE06-D3(BJ), rev-vdW-DF2 and RPBE are such single points on r²SCAN+rVV10's structures, and not those methods' own minima or saddles. RPBE has no dispersion term, so can put a state that dispersion binds, as it does a large adsorbed molecule, far too high. The values on a finer k-mesh are single points on the same structures. VASP 6.6.1 repeated r²SCAN+rVV10's single points, with its own PAW datasets and a cutoff of 600 eV.", "search": "Paths were searched with the potential PET-MAD (PET-MAD-S 1.6, learned from r²SCAN without spin), with D3(BJ) added. From 2 choices of reacting atoms it relaxed 98 poses with the bonds half made, tried to climb from 12 of them to saddles, and drove the bonds from 10 other starts, and found 7 paths, repeats included. The choices were of these sorts: SiH₃ goes to the Ge atom and CH₃ to the Sn atom; SiH₃ goes to the Sn atom and CH₃ to the Ge atom. 4 of the lowest paths were then tried in DFT. The record gives one that runs downhill from the gas if there is one, and otherwise the lowest, preferring those without side reactions. Each saddle has a negative curvature in DFT, and was followed down on both sides. A lower path, or another reaction altogether, may exist. Any barrier between the gas and the path's start wasn't searched for in DFT.", "clusters": "A value “on a cluster” is the slab's in HSE06-D3(BJ), plus the named method's less HSE06-D3(BJ)'s on CH20Ge8SiSn, which is cut from each structure around the reacting atoms, with H on its 12 cut bonds. A gas is its own cluster. Those runs are our DFT code's, all-electron and scalar-relativistic, with the functionals in x2c-TZVPPall with added diffuse functions, and with no counterpoise correction. Whatever the cluster leaves out, such as most of a molecule's binding by dispersion, stays the hybrid's. As a test of the cut, the change from r²SCAN+rVV10 to HSE06-D3(BJ) in the barrier differs by 0.04 eV between cluster and slab, or 3% of that value.", "zero_point_terms": "They are harmonic, from the vibrations of 17 atoms at and around the reacting bonds, with all the others held. Each is for r²SCAN+rVV10's own states, and needn't suit a method whose value is between others.", "warnings": "The optimiser's points go through the program's interface for dynamics, which can warn of a trajectory's energy whenever the search jumps to an unrelated structure. A real change of electronic state at a given structure shows against its single point, and is then listed as a doubt."}, "known_errors": ["This sort of step missed our check against measurements. Against 3 measured activation energies of hydrides' and HCl's sticking on Si(001) and Ge(001), with zero-point terms added and the lowest of our mechanisms for each, r²SCAN+rVV10 was off by 0.33 eV on average (98% of their mean size), and too low in each. On the same structures the error was 0.26 eV (77%) in HSE06-D3(BJ), 0.21 eV (62%) in rev-vdW-DF2, 0.19 eV (57%) in RPBE. An apparent activation energy of sticking is only a rough measure of the saddle's energy from the gas.", "In 94 random steps of this kind, a second search with two to four times the tries found a path more than 0.1 eV lower, or one with no barrier, in 6, where barriers averaged 1.0 eV. Six slower ones hadn't ended, and neither search can find a mechanism that wasn't among its routes.", "On our structures, mostly of non-metals, VASP's single points repeated 133 of r²SCAN+rVV10's barriers to 0.008 eV on average (1% of their mean size), and 159 reaction energies to 0.012 eV (1%). A finer k-mesh moved such values by under 0.01 eV on average (under 1%), and by 0.17 eV at most.", "Energies are electronic ones, extrapolated to no smearing, with no zero-point, thermal or entropy terms and no spin–orbit coupling. They hold for this slab and coverage, and the slab's size wasn't varied for this case."], "reacting_bonds": {"site_and_mechanism": "SiH₃ goes to the Sn atom and CH₃ to the Ge atom", "bonds_to_form": ["Si159–Sn15", "C160–Ge11"], "bonds_to_break": ["Si159–C160"]}, "outcome": "One saddle was found on the path.", "values": [{"quantity": "barrier", "definition": "The energy of the saddle less that of the path's start.", "eV": {"r²SCAN+rVV10": 1.34, "HSE06-D3(BJ)": 1.34, "rev-vdW-DF2": 1.43, "RPBE": 1.47, "ωB97M-V on a cluster": 1.39, "r²SCAN+rVV10 on a finer k-mesh": 1.33, "r²SCAN+rVV10 in VASP": 1.35}, "agreement": "The slab's 3 methods with dispersion span 0.09 eV, or 7% of r²SCAN+rVV10's value.", "zero_point_term_to_add_eV": {"r²SCAN+rVV10": -0.01}}, {"quantity": "saddle's energy from the gas", "definition": "The energy of the saddle less that of the reactants apart. It's negative where the saddle lies below the gas's level.", "eV": {"r²SCAN+rVV10": 0.8, "HSE06-D3(BJ)": 0.69, "rev-vdW-DF2": 0.98, "RPBE": 1.63, "ωB97M-V on a cluster": 0.79, "r²SCAN+rVV10 on a finer k-mesh": 0.8, "r²SCAN+rVV10 in VASP": 0.81}, "agreement": "The slab's 3 methods with dispersion agree on the sign, and span 0.29 eV, or 36% of r²SCAN+rVV10's value. RPBE, without dispersion, has the same sign as r²SCAN+rVV10.", "zero_point_term_to_add_eV": {"r²SCAN+rVV10": 0.01}}, {"quantity": "reverse barrier", "definition": "The energy of the saddle less that of the path's end.", "eV": {"r²SCAN+rVV10": 2.29, "HSE06-D3(BJ)": 2.33, "rev-vdW-DF2": 2.07, "RPBE": 2.31, "ωB97M-V on a cluster": 2.42, "r²SCAN+rVV10 on a finer k-mesh": 2.28, "r²SCAN+rVV10 in VASP": 2.28}, "agreement": "The slab's 3 methods with dispersion span 0.26 eV, or 11% of r²SCAN+rVV10's value.", "zero_point_term_to_add_eV": {"r²SCAN+rVV10": -0.01}}, {"quantity": "largest rise", "definition": "Each method's own largest rise from one state to a later one, between the reactants and the products, among the states that it calculated. In r²SCAN+rVV10 it's from the path's start to the saddle.", "eV": {"r²SCAN+rVV10": 1.34, "HSE06-D3(BJ)": 1.34, "rev-vdW-DF2": 1.43, "RPBE": 1.63, "ωB97M-V on a cluster": 1.39, "r²SCAN+rVV10 on a finer k-mesh": 1.33, "r²SCAN+rVV10 in VASP": 1.35}, "agreement": "The slab's 3 methods with dispersion span 0.09 eV, or 7% of r²SCAN+rVV10's value.", "zero_point_term_to_add_eV": {"r²SCAN+rVV10": -0.01}}, {"quantity": "adsorption energy", "definition": "The energy of the path's start less that of the reactants apart. It's negative where the gas binds, before it reacts. Only places near the reacting sites were searched.", "eV": {"r²SCAN+rVV10": -0.53, "HSE06-D3(BJ)": -0.65, "rev-vdW-DF2": -0.45, "RPBE": 0.17, "ωB97M-V on a cluster": -0.6, "r²SCAN+rVV10 on a finer k-mesh": -0.53, "r²SCAN+rVV10 in VASP": -0.54}, "agreement": "The slab's 3 methods with dispersion agree on the sign, and span 0.20 eV, or 38% of r²SCAN+rVV10's value. RPBE, without dispersion, has the opposite sign to r²SCAN+rVV10.", "zero_point_term_to_add_eV": {"r²SCAN+rVV10": 0.02}}, {"quantity": "reaction energy", "definition": "The energy of the path's end less that of the reactants apart. It's negative where the step releases energy. The product is the minimum in which this path ends, and may not be the lowest.", "eV": {"r²SCAN+rVV10": -1.48, "HSE06-D3(BJ)": -1.64, "rev-vdW-DF2": -1.09, "RPBE": -0.68, "ωB97M-V on a cluster": -1.63, "r²SCAN+rVV10 on a finer k-mesh": -1.48, "r²SCAN+rVV10 in VASP": -1.47}, "agreement": "The slab's 3 methods with dispersion agree on the sign, and span 0.55 eV, or 37% of r²SCAN+rVV10's value. RPBE, without dispersion, has the same sign as r²SCAN+rVV10.", "zero_point_term_to_add_eV": {"r²SCAN+rVV10": 0.02}}], "rate_constants": {"about": "log₁₀ of rates in s⁻¹ over one saddle at one site, by harmonic transition-state theory. Each takes its method's energies, and r²SCAN+rVV10's quantum vibrations of the atoms that the zero-point terms cover, with those under 50 cm⁻¹ raised to that. The spread is that of the methods with dispersion. It isn't the whole error, since tunnelling, other paths, anharmonic motion and the other atoms' entropy are left out. None is given where a barrier is too low for the theory, or from a molecule that the method binds by under 3kT. They haven't been checked against measurements, and aren't rates of growth or etching.", "tables": [{"of": "From the gas over the saddle. It's for a free site and an ideal gas at 1 Torr, and holds while adsorbed molecules mostly desorb again. None is given where they would mostly fill the site.", "rates": [{"celsius": 300, "log10_per_second": {"r²SCAN+rVV10": -6.5, "HSE06-D3(BJ)": -5.5, "rev-vdW-DF2": -8.0, "RPBE": -13.8, "ωB97M-V on a cluster": -6.4}, "spread_in_decades": 2.5}, {"celsius": 400, "log10_per_second": {"r²SCAN+rVV10": -5.4, "HSE06-D3(BJ)": -4.5, "rev-vdW-DF2": -6.7, "RPBE": -11.6, "ωB97M-V on a cluster": -5.2}, "spread_in_decades": 2.2}, {"celsius": 500, "log10_per_second": {"r²SCAN+rVV10": -4.5, "HSE06-D3(BJ)": -3.8, "rev-vdW-DF2": -5.6, "RPBE": -9.9, "ωB97M-V on a cluster": -4.4}, "spread_in_decades": 1.8}]}, {"of": "From the path's start over the saddle. The molecule can desorb instead, so this doesn't rank gases by how readily they react.", "rates": [{"celsius": 300, "log10_per_second": {"r²SCAN+rVV10": 0.0, "HSE06-D3(BJ)": 0.0, "rev-vdW-DF2": -0.8, "RPBE": null, "ωB97M-V on a cluster": -0.4}, "spread_in_decades": 0.8}, {"celsius": 400, "log10_per_second": {"r²SCAN+rVV10": 1.8, "HSE06-D3(BJ)": 1.7, "rev-vdW-DF2": 1.1, "RPBE": null, "ωB97M-V on a cluster": 1.4}, "spread_in_decades": 0.7}, {"celsius": 500, "log10_per_second": {"r²SCAN+rVV10": 3.0, "HSE06-D3(BJ)": 3.0, "rev-vdW-DF2": 2.5, "RPBE": null, "ωB97M-V on a cluster": 2.7}, "spread_in_decades": 0.5}]}, {"of": "Backwards from the path's end over the saddle.", "rates": [{"celsius": 300, "log10_per_second": {"r²SCAN+rVV10": -8.3, "HSE06-D3(BJ)": -8.7, "rev-vdW-DF2": -6.3, "RPBE": -8.5, "ωB97M-V on a cluster": -9.5}, "spread_in_decades": 3.2}, {"celsius": 400, "log10_per_second": {"r²SCAN+rVV10": -5.3, "HSE06-D3(BJ)": -5.7, "rev-vdW-DF2": -3.7, "RPBE": -5.5, "ωB97M-V on a cluster": -6.3}, "spread_in_decades": 2.6}, {"celsius": 500, "log10_per_second": {"r²SCAN+rVV10": -3.1, "HSE06-D3(BJ)": -3.4, "rev-vdW-DF2": -1.7, "RPBE": -3.3, "ωB97M-V on a cluster": -4.0}, "spread_in_decades": 2.3}]}]}, "states": {"about": "All of these are r²SCAN+rVV10's, unless a key names another method. An atom's number is its place in the cell, and a bonded neighbour is any atom within about 1.3 times the sum of the covalent radii, which at a saddle can be a mere contact. Energies count from the surface before the step, with any arriving gas far away. An imaginary wavenumber is from DFT's curvature along a direction that the optimiser's model gave, so its size is a lower limit. Stiff vibrations are the harmonic ones above 1300 cm⁻¹, of the atoms around the reacting bonds alone. Bader's charges are left out where their basins were doubtful, and on a slab with covalent bonds between like atoms, where their signs can mislead. Löwdin's are on another scale, and are too positive by the electrons that their orbitals miss, as their mean shows. A slab's gap and edges are those of the whole thin slab at its k-points, surface states and underside included, so they aren't the material's own. Those points omit Γ, so they can overstate even the slab's gap, and serve only to compare states. Where a molecule has no bound empty level, its LUMO is a state of its box. The dipole is the whole cell's, and is positive where its positive end is on top.", "in_order": [{"state": "the surface before the step", "is": "a minimum", "stiff_vibrations_per_cm": [2020, 2049], "bonded_neighbours_Å": {"Ge11": "Ge27 2.40, Ge23 2.41, Ge12 2.50", "Sn15": "Ge31 2.71, Ge27 2.72, Ge16 2.77"}, "loewdin_charges_e": {"Ge11": 0.2, "Sn15": 0.08, "mean of all atoms": 0.03}, "gap_eV": {"r²SCAN+rVV10": 0.88, "HSE06-D3(BJ)": 1.23}, "band_edges_from_the_vacuum_eV": {"r²SCAN+rVV10": {"highest_filled": -5.06, "lowest_empty": -4.17}, "HSE06-D3(BJ)": {"highest_filled": -5.19, "lowest_empty": -3.97}}, "dipole_e_Å": 0.15}, {"state": "the arriving gas", "is": "a molecule of SiCH₆", "lengths_Å": {"Si159–C160": 1.87}, "stiff_vibrations_per_cm": [1457, 1458, 2216, 2217, 2221, 3039, 3117, 3118], "bonded_neighbours_Å": {"Si159": "H166 1.48, H165 1.48, H164 1.48, C160 1.87", "C160": "H162 1.09, H163 1.09, H161 1.09, Si159 1.87"}, "loewdin_charges_e": {"Si159": 0.74, "C160": -0.77, "mean of all atoms": 0.04}, "homo_lumo_gap_eV": {"r²SCAN+rVV10": 8.06, "HSE06-D3(BJ)": 8.33}}, {"state": "the path's start", "is": "a minimum", "energy_eV": -0.53, "lengths_Å": {"Si159–Sn15": 4.42, "C160–Ge11": 4.03, "Si159–C160": 1.85}, "bonded_neighbours_Å": {"Ge11": "H165 1.92, Ge27 2.43, Ge23 2.43, Ge12 2.51", "Sn15": "Ge27 2.71, Ge31 2.71, Ge16 2.77", "Si159": "H166 1.48, H164 1.48, H165 1.55, C160 1.85", "C160": "H161 1.09, H162 1.09, H163 1.09, Si159 1.85"}, "loewdin_charges_e": {"Ge11": 0.19, "Sn15": 0.04, "Si159": 0.82, "C160": -0.75, "mean of all atoms": 0.03}, "gap_eV": {"r²SCAN+rVV10": 1.38, "HSE06-D3(BJ)": 1.75}, "dipole_e_Å": 0.47, "other_bonds_since_the_reactants": "Ge11–H165 formed"}, {"state": "the saddle", "is": "a saddle", "energy_eV": 0.8, "lengths_Å": {"Si159–Sn15": 2.93, "C160–Ge11": 2.27, "Si159–C160": 2.13}, "angles_deg": {"C160–Si159–Sn15": 144, "Si159–C160–Ge11": 82}, "imaginary_wavenumber_per_cm": 318, "bonded_neighbours_Å": {"Ge11": "C160 2.27, Ge23 2.43, Ge27 2.48, Ge12 2.51, Si159 2.88", "Sn15": "Ge31 2.66, Ge27 2.72, Ge16 2.74, Si159 2.93", "Si159": "H166 1.48, H165 1.48, H164 1.49, C160 2.13, Ge11 2.88, Sn15 2.93", "C160": "H163 1.09, H161 1.09, H162 1.11, Si159 2.13, Ge11 2.27"}, "loewdin_charges_e": {"Ge11": 0.26, "Sn15": 0.07, "Si159": 0.65, "C160": -0.74, "mean of all atoms": 0.03}, "gap_eV": {"r²SCAN+rVV10": 1.73, "HSE06-D3(BJ)": 2.11}, "dipole_e_Å": 0.47}, {"state": "the path's end", "is": "a minimum", "energy_eV": -1.48, "lengths_Å": {"Si159–Sn15": 2.58, "C160–Ge11": 1.97, "Si159–C160": 4.11}, "bonded_neighbours_Å": {"Ge11": "C160 1.97, Ge23 2.43, Ge27 2.44, Ge12 2.50", "Sn15": "Si159 2.58, Ge31 2.62, Ge27 2.62, Ge16 2.67", "Si159": "H164 1.48, H165 1.49, H166 1.49, Sn15 2.58", "C160": "H161 1.09, H162 1.09, H163 1.09, Ge11 1.97"}, "loewdin_charges_e": {"Ge11": 0.29, "Sn15": 0.21, "Si159": 0.36, "C160": -0.67, "mean of all atoms": 0.03}, "gap_eV": {"r²SCAN+rVV10": 1.78, "HSE06-D3(BJ)": 2.17}, "dipole_e_Å": 0.32}]}, "structures": {"about": "Positions in Å of the reacting groups and the atoms that hold them, with the vacuum along +z. The slab is periodic in its plane, so two bonded atoms may be printed a cell apart. The minima and saddles are r²SCAN+rVV10's.", "the path's start": "Ge11 8.83 8.04 14.96; Ge12 11.32 8.02 15.28; Sn15 8.57 12.00 16.04; Ge16 11.28 12.02 15.46; Ge23 8.09 5.92 14.04; Ge27 8.09 10.19 14.09; Ge31 8.12 13.91 14.16; Si159 7.00 8.16 17.55; C160 6.25 6.47 17.63; H161 6.92 5.77 18.12; H162 5.31 6.51 18.19; H163 6.03 6.09 16.63; H164 7.37 8.71 18.87; H165 8.36 8.05 16.82; H166 6.21 9.14 16.77", "the saddle": "Ge11 8.78 7.99 15.14; Ge12 11.29 8.00 15.30; Sn15 8.60 12.11 15.91; Ge16 11.30 12.02 15.45; Ge23 8.10 5.94 14.01; Ge27 8.11 10.14 14.10; Ge31 8.09 14.00 14.11; Si159 8.08 9.64 17.39; C160 8.02 7.52 17.23; H161 8.81 6.76 17.27; H162 7.93 7.76 18.31; H163 7.07 7.08 16.95; H164 7.96 9.89 18.85; H165 9.51 9.75 17.03; H166 6.74 9.75 16.77", "the path's end": "Ge11 8.74 7.96 15.35; Ge12 11.24 7.99 15.33; Sn15 8.71 12.00 15.56; Ge16 11.38 12.00 15.39; Ge23 8.12 5.99 14.06; Ge27 8.09 9.93 14.07; Ge31 8.09 14.06 14.07; Si159 7.75 11.98 17.95; C160 8.04 7.94 17.19; H161 8.37 7.04 17.70; H162 8.41 8.81 17.74; H163 6.95 7.97 17.17; H164 7.61 13.36 18.47; H165 8.66 11.21 18.85; H166 6.42 11.31 17.95"}, "run_times": ["relaxations with the learned potential PET-MAD and D3(BJ) (158 atoms): 47 s on 8 vCPUs (AMD EPYC).", "r²SCAN+rVV10 relaxation in our DFT code, with the learned potential PET-MAD choosing the steps, 9 runs (158 to 166 atoms): 155 to 2,002 s each on 16 vCPUs (AMD EPYC, Intel Xeon).", "r²SCAN+rVV10 single point in our DFT code, with a search for lower electronic states, 10 runs (158 to 166 atoms): 281 to 591 s each on 16 vCPUs (AMD EPYC, AMD EPYC 9755, Intel Xeon).", "search for the step's paths with the learned potential PET-MAD and D3(BJ) (166 atoms): 3,089 s on 16 vCPUs (AMD EPYC).", "r²SCAN+rVV10 relaxation of a molecule in our DFT code, with the learned potential PET-MAD choosing the steps (8 atoms): 19 s on 8 vCPUs (AMD EPYC).", "r²SCAN+rVV10 single point of a molecule in our DFT code, with a search for lower electronic states, 2 runs (8 atoms): 17 to 18 s each on 8 vCPUs (AMD EPYC).", "r²SCAN+rVV10 search for saddles and their ends in our DFT code, with the learned potential PET-MAD choosing the steps (166 atoms): 4,377 s on 16 vCPUs (AMD EPYC).", "rev-vdW-DF2 single point of a molecule in our DFT code, with a search for lower electronic states (8 atoms): 14 s on 8 vCPUs (AMD EPYC).", "RPBE single point of a molecule in our DFT code, with a search for lower electronic states (8 atoms): 9 s on 8 vCPUs (AMD EPYC).", "HSE06-D3(BJ) single point of a molecule in our DFT code, with a search for lower electronic states (8 atoms): 14 s on 8 vCPUs (AMD EPYC).", "rev-vdW-DF2 single point in our DFT code, with a search for lower electronic states (158 atoms): 180 s on 16 vCPUs (AMD EPYC).", "RPBE single point in our DFT code, with a search for lower electronic states (158 atoms): 274 s on 16 vCPUs (Intel Xeon).", "HSE06-D3(BJ) single point in our DFT code, with a search for lower electronic states (158 atoms): 39 s on one H100.", "r²SCAN+rVV10 single point in our DFT code, with a search for lower electronic states (158 atoms): 649 s on 60 vCPUs (Intel Xeon).", "rev-vdW-DF2 single points on 3 structures in our DFT code, with a search for lower electronic states (166 atoms): 1,931 s on 16 vCPUs (Intel Xeon).", "RPBE single points on 3 structures in our DFT code, with a search for lower electronic states (166 atoms): 842 s on 16 vCPUs (Intel Xeon).", "HSE06-D3(BJ) single points on 3 structures in our DFT code, with a search for lower electronic states (166 atoms): 131 s on one H100.", "r²SCAN+rVV10 single points on 3 structures in our DFT code, with a search for lower electronic states (166 atoms): 2,824 s on 60 vCPUs (Intel Xeon).", "r²SCAN+rVV10 force constants by finite differences in our DFT code, 4 runs (158 to 166 atoms): 2,785 to 7,041 s each on 16 vCPUs (AMD EPYC 9755, Intel Xeon, Intel Xeon 6975P-C).", "r²SCAN+rVV10 force constants by finite differences in our DFT code (8 atoms): 98 s on 8 vCPUs (AMD EPYC).", "single points of a molecule or a capped cluster in HSE06-D3(BJ), ωB97M-V, r²SCAN+rVV10, in a triple-zeta basis, in our DFT code, 2 runs (8 to 23 atoms): 5 to 56 s each on 8 vCPUs (AMD EPYC, Intel Xeon).", "single points of a molecule or a capped cluster in HSE06-D3(BJ), ωB97M-V, r²SCAN+rVV10, in a triple-zeta basis, in our DFT code, 3 runs (31 atoms): 51 to 96 s each on 16 vCPUs (AMD EPYC, Intel Xeon)."]}